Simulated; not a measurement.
{"formula": "Zr2CoCu", "space_group": "P4/mmm", "property": "Bader charges", "method": {"name": "r²SCAN, with Bader's analysis of the density", "program": "our DFT code", "known_error": "In our tests on over 100 crystals, our DFT code's and VASP's mean charges of an element differed by 0.01 e in the median, and by about 0.3 e at most, in perchlorates, where our DFT code's match a calculation with all the electrons."}, "notes": ["A Bader charge is not an oxidation state: in a salt it's usually smaller, and in an alloy it also counts how the atoms share the space.", "Our own script averages the atoms' charges, and gives any maximum of the density on a bond between two like atoms of a non-metal or metalloid to those atoms.", "Electrons between the atoms, as in an electride, count as an atom's unless the density has a maximum there.", "The remaining notes are on the crystal's structure and ground state.", "r²SCAN puts the magnetic metals Cr, Fe and Co too low in energy beside many of their compounds, so one that has been made can seem unstable, most of all where that element is among its competing phases.", "r²SCAN can give a metal moments that are too large, or that the real one lacks, and can choose the wrong order."], "values": {"mean_charges_e": {"Zr": 1.32, "Co": -1.36, "Cu": -1.28}, "mean_basin_volumes_Å3": {"Zr": 15.1, "Co": 18.9, "Cu": 18.8}}, "structure": {"cell": {"a": 3.231, "c": 6.504}, "sites": [["Zr", "2g", 0, 0, 0.2454], ["Co", "1c", 0.5, 0.5, 0], ["Cu", "1d", 0.5, 0.5, 0.5]], "relaxed_in": "r²SCAN", "starting_structure": "a calculated one from the Alexandria database"}, "ground_state": {"method": "r²SCAN", "program": "our DFT code", "energy_above_hull_meV_per_atom": 39, "magnetic_order": "ferrimagnetic"}, "run_times": {"this_property": ["Our DFT code, r²SCAN single point with Bader charges (4 atoms, 3,600 k-points, spin-polarised): 2.8 min on 4 vCPUs (Intel Xeon)."]}}